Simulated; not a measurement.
{"formula": "Ag3Sn2Si3P6", "space_group": "I-43m", "property": "dielectric response", "method": {"name": "r²SCAN perturbation theory, at 0 K", "program": "dft", "known_error": "In our tests against measurements, in r²SCAN, electronic permittivities over 5, in transition metals' compounds, were typically 16% too high (12 crystals), and static ones from 20 to 40 were 16% off (20, mostly measured at room temperature)."}, "notes": ["In our tests on crystals that have gaps under 1.5 eV and no Pb or Bi, the electronic permittivity was up to 40% off.", "The indices and the reflectance, at normal incidence, hold well below the gap and above the vibrations, and the polarisability is by Clausius and Mossotti's relation.", "Tensors have x along a and y in the plane of a and b, and a Born tensor is that of the atom at its site's listed position, with a row for each direction of the field.", "The listed frequencies are harmonic, at Γ and transverse, with each degenerate set given once. Stability away from Γ wasn't calculated.", "The static permittivity is for a cell that keeps its shape, so it leaves out any part from a piezoelectric strain.", "The values leave out spin–orbit coupling."], "caution": "Some of these results are doubtful; see the notes after them.", "values": {"static_permittivity": 23.8, "electronic_permittivity": 20.5, "ionic_permittivity": 3.27, "refractive_index": 4.53, "principal_refractive_indices": [4.531, 4.531, 4.531], "birefringence": 0.0, "reflectance_below_the_gap": 0.408, "electronic_polarisability_Å3_per_formula_unit": 58.3, "static_permittivity_tensor": [[23.8, 0, 0], [0, 23.8, 0], [0, 0, 23.8]], "electronic_permittivity_tensor": [[20.5, 0, 0], [0, 20.5, 0], [0, 0, 20.5]], "born_charges_e": [{"site": "Ag", "mean": 1.02, "tensor": [[1.36, 0, 0], [0, 0.85, 0.42], [0, 0.42, 0.85]]}, {"site": "Sn", "mean": 1.54, "tensor": [[1.54, 0.39, 0.39], [0.39, 1.54, 0.39], [0.39, 0.39, 1.54]]}, {"site": "Si", "mean": 1.8, "tensor": [[0.51, 0, 0], [0, 2.44, -0.45], [0, 0.45, 2.44]]}, {"site": "P", "mean": -1.92, "tensor": [[-2.13, -0.25, -0.35], [-0.25, -2.13, -0.35], [0.12, 0.12, -1.5]]}], "infrared_active_frequencies_cm-1": [58, 94, 104, 118, 139, 223, 226, 287, 297, 456, 465, 473], "permittivity_that_each_adds": [1.17, 0.1, 0.2, 0.06, 0.39, 0.0, 0.08, 0.08, 0.49, 0.0, 0.34, 0.37], "other_optical_frequencies_cm-1": [54, 70, 76, 95, 101, 107, 125, 141, 162, 191, 206, 278, 295, 329, 333, 348, 360, 446, 458, 461, 471], "highest_polar_longitudinal_frequency_cm-1": 479}, "structure": {"cell": {"a": 10.407}, "sites": [["Ag", "12e", 0.1966, 0, 0], ["Sn", "8c", 0.2053, 0.2053, 0.2053], ["Si", "12d", 0.25, 0.5, 0], ["P", "24g", 0.1257, 0.1257, 0.6266]], "relaxed_in": "r²SCAN", "starting_structure": "a measured one from the Crystallography Open Database"}, "ground_state": {"method": "r²SCAN", "program": "dft", "energy_above_hull_meV_per_atom": 0, "magnetic_order": "none"}, "notes_on_the_results": {"notes": ["The k-mesh may be coarse for the vibrations. It wasn't refined further, since a small error in their forces would change the static permittivity by under 4%.", "The least direct gap is only 0.40 eV in r²SCAN, whose gaps are usually too narrow, so the electronic permittivity and the figures that follow from it may be too large. In our tests r²SCAN's ε∞ was 7% above measurement in GaAs, but 29% in Cu₂O, whose band edge has d states.", "Of the 3.27 that the ions add to the mean permittivity, 1.17 comes from the vibration at 58 cm⁻¹ (kinetic energy 43% Ag, 39% Sn and 13% P), 0.49 from that at 297 cm⁻¹ (85% P and 10% Sn) and 0.39 from that at 139 cm⁻¹ (31% P, 29% Sn, 25% Si and 14% Ag). The polar vibrations' mean frequency, weighted by what each adds and taken over inverse squares, is 90 cm⁻¹.", "The lowest optical vibration's kinetic energy is 93% Ag, and the highest one's 52% Si and 48% P.", "The remaining notes are on the crystal's structure and ground state.", "In r²SCAN, a gap as narrow as this crystal's is often half the real one, or less."]}, "run_times": {"this_property": ["r²SCAN DFPT Γ-point phonons, permittivity and Born charges with their ground state (28 atoms, 4×4×4 k-mesh, further k-points of its own for the field's response): 6.2 min on 16 vCPUs (AMD EPYC)."]}}